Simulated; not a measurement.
{"formula": "Co8Zn", "space_group": "I4/mmm", "property": "plasma frequency and Fermi velocity", "method": {"name": "r²SCAN", "program": "The DFT code and BoltzTraP2 26.3.1", "known_error": "In our tests on 28 metals, its plasma frequencies missed the measured ones by 13% in the median and were mostly too high, most of all in the magnets Fe and FeSn, at 1.7 and 2.6 times the measured."}, "notes": ["BoltzTraP2 interpolated the bands from 1292 irreducible k-points. The sums over the Fermi surface are at 300 K, without spin–orbit coupling. The plasma frequency is Drude's, unscreened. All electrons are taken to have one mean free path λ, which isn't calculated. Correlations that make electrons heavier are left out.", "These are the figures of the magnetic order that is given, and can change much with that order.", "The remaining notes are on the crystal's structure and ground state.", "r²SCAN puts the magnetic metals Cr, Fe and Co too low in energy beside many of their compounds, so one that has been made can seem unstable, most of all where that element is among its competing phases.", "r²SCAN can give a metal moments that are too large, or that the real one lacks, and can choose the wrong order."], "values": {"plasma_frequency_eV": 6.18, "rms_fermi_velocity_1e5_m_per_s": 5.15, "resistivity_times_mean_free_path_1e-16_ohm_m2": 8.73, "lowest_plasma_frequency_eV": 6.12, "highest_plasma_frequency_eV": 6.3, "resistivity_times_mean_free_path_along_best_axis_1e-16_ohm_m2": 6.35, "resistivity_times_mean_free_path_along_worst_axis_1e-16_ohm_m2": 10.7, "spin_polarisation_of_current_percent": 63}, "structure": {"cell": {"a": 7.481, "c": 3.556}, "sites": [["Co", "8h", 0.3284, 0.3284, 0], ["Co", "8i", 0.3381, 0, 0], ["Zn", "2a", 0, 0, 0]], "relaxed_in": "r²SCAN", "starting_structure": "a calculated one from the Alexandria database"}, "ground_state": {"method": "r²SCAN", "program": "dft", "energy_above_hull_meV_per_atom": 32, "magnetic_order": "ferromagnetic"}, "notes_on_the_results": {"notes": ["The plasma frequency is 6.12 eV in the ab plane and 6.30 along c, with a root mean square of 6.18.", "The resistivity times λ is 10.7 × 10⁻¹⁶ Ω m² in the ab plane and 6.35 along c, with a harmonic mean of 8.73.", "The mean plasma frequency is 5.58 eV for the majority spin and 2.66 eV for the minority spin, which add in squares. In these sums the two spins have 0.13 and 0.48 states per eV and atom, with root-mean-square velocities of 10.1 and 2.49 × 10⁵ m/s. With one relaxation time, the current's spin polarisation is 63%, in favour of the majority spin."]}, "run_times": {"this_property": ["r²SCAN single point with band energies, 10 runs (9 atoms, 1,029 k-points, spin-polarised): from 13 s (bands at 257 k-points) to 29 s (bands at 320 k-points) on 16 vCPUs (AMD EPYC), summing to 3.6 min.", "BoltzTraP2, band interpolation and Boltzmann transport, 4 runs (9 atoms, 18 bands): from 31 s (210 irreducible k-points) to 53 s (1,292 irreducible k-points) on 4 vCPUs (AMD EPYC), summing to 2.6 min.", "Together these used 68 vCPU-minutes."]}}